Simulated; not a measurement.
{"formula": "BaBe13", "space_group": "Fm-3c", "property": "orbital make-up of the electronic states", "method": {"name": "r²SCAN, with Löwdin's projections of the states", "program": "our DFT code", "known_error": "In our tests on 61 crystals, our DFT code and VASP agreed within 0.05 eV on a centre and 1 point on a share nine times in ten, but another choice of orbitals often changes a share by 10 to 60% of itself, and typically moves a centre by 0.1 eV, or by 0.3 for an early metal's d and 0.7 for a metal's p."}, "notes": ["Our DFT code projects the states on free atoms' orbitals, made orthogonal by Löwdin's method, and our own script averages over energy, so counts and shares are approximate.", "A shell's centre is the mean energy of the middle 80% of its filled states, over all its element's atoms, and its marks are the means around their 10% and 90% points. Its count includes its share of the bonds, so a formally empty shell has one too.", "Energies are from the Fermi level, and states are counted down to −17 eV. A shell may have gaps between its marks, so its centre is a mean and needn't be a level. Weight in a distant band can pull a mark far out, and the centre too.", "Densities of states are of both spins, and are converged to about 5%, except beside narrow peaks and in dips. Those at the Fermi level are averaged over about 0.1 eV, so beside a steep edge they take in its tail.", "The empty d shell of Ba is projected on for the shares, and not for the counts.", "The d shell of Ba is wide enough to take in part of the neighbours' states, so its weight at the Fermi level can be too high.", "These states are calculated without spin–orbit coupling, which would split Ba 5p."], "caution": "Some of these results are doubtful; see the notes after them.", "values": {"filled_shells": {"Ba 5p": {"electrons_per_atom": 5.9, "centre_eV": -12.3, "lower_mark_eV": -12.7, "upper_mark_eV": -6.8}}, "states_at_the_fermi_level_per_eV_per_atom": 0.11, "mean_states_per_eV_per_atom_in_ranges_from_the_fermi_level": {"−1.5 to 0 eV": 0.22, "−0.3 to 0 eV": 0.085, "0 to 0.3 eV": 0.21, "0 to 1.5 eV": 0.17}, "shares_at_the_fermi_level_percent": {"Ba 5d": 18, "the rest": 82}, "states_at_the_fermi_level_per_eV_per_atom_of_its_element": {"Ba 5d": 0.28}}, "structure": {"cell": {"a": 10.624}, "sites": [["Ba", "8a", 0.25, 0.25, 0.25], ["Be", "8b", 0, 0, 0], ["Be", "96i", 0, 0.1074, 0.174]], "relaxed_in": "r²SCAN", "starting_structure": "a calculated one from the Materials Project"}, "ground_state": {"method": "r²SCAN", "program": "our DFT code", "energy_above_hull_meV_per_atom": 36, "magnetic_order": "none"}, "notes_on_the_results": {"notes": ["Within 1.5 eV of the Fermi level the density of states, per eV and atom and averaged over about 0.1 eV, is highest (0.32) at −0.60 eV. It stays above half of that from −0.83 to −0.33 eV. Within 1.5 eV of the Fermi level it is lowest (0.081) at −0.15 eV.", "The rest of the states lies in shells that aren't named, such as most elements' outer s, or in no orbital, as between the atoms. At the Fermi level it is so large that the named shells are a poor description. Most metals' empty p shells aren't projected on, so their neighbours' counts and shares take in part of that weight."]}, "run_times": {"this_property": ["Our DFT code, r²SCAN single point with density of states, 2 runs (28 atoms, 6×6×6 k-mesh, 11×11×11 k-mesh for the density of states): 11 s each on 16 vCPUs (AMD EPYC).", "Of these, the runs added for the analysis of the shells (methods run: r²SCAN) used 2.9 vCPU-minutes.", "Of these, the runs added for the analysis of the Fermi level (methods run: r²SCAN) used 2.9 vCPU-minutes.", "A calculation may also rest on runs that weren't added for it."]}}